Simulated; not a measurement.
{"formula": "La4NiTe3", "space_group": "Cmmm", "property": "optical response and colour of a metal", "method": {"name": "r²SCAN+rVV10", "program": "dft", "known_error": "In our tests on 21 metals, its reflectance near 633 nm missed the measured one by 4 percentage points in the median, but by 19 to 28 in copper, TiN and AuAl₂, and in an earlier test by 38 in VN."}, "notes": ["The spectrum is that of independent particles, without local fields or spin–orbit coupling. The free electrons' damping isn't calculated, but taken as 0.1 eV. The transitions between bands are smeared by 0.1 eV, and their lifetimes, which would smooth peaks and dips, are left out.", "A reflectance is a flat surface's at normal incidence, and the colour is that of its mirror reflection in daylight. They and ε are means over polarisations. The film is free-standing and has that mean ε, and the sunlight is AM1.5G. The sphere is far smaller than the wavelength, and a value for a range is a mean over photon energy. The dip is the lowest clear local minimum from 390 to 750 nm, and its place is only rough.", "r²SCAN+rVV10 misplaces the f levels of La, so the transitions from or to them are unreliable.", "The lowest plasmon is taken as the first energy at which ε₁ rises through zero with an ε₂ under 2, or under 5 if that zero is sharp. The strongest peak of energy loss can lie far higher. Over 8 eV ε₁ often grazes zero, so the plasmon can be many eV wide, and another zero could have counted. Its energy hasn't been tested against measurement."], "values": {"unscreened_plasma_energy_of_free_electrons_eV": 2.31, "least_unscreened_plasma_energy_over_polarisations_eV": 1.48, "polarisation_of_plasmon_and_onset": "along a", "lowest_plasmon_eV": 12.57, "interband_onset_eV": null, "reflectance_percent": {"450 nm": 26, "550 nm": 29, "633 nm": 32, "650 nm": 32}, "permittivity_at_633_nm": {"ε1": 3.9, "ε2": 7.6}, "dip_in_reflectance": {"wavelength_nm": 450, "reflectance_percent": 26}, "interband_ε2": {"0.5 eV": 33, "0.75 eV": 21, "1 eV": 12, "1.25 eV": 8.0, "1.5 eV": 6.5, "2 eV": 7.0, "3 eV": 6.9, "5 eV": 9.2}, "colour_CIELAB": {"L*": 61, "a*": -1, "b*": 2, "C*": 2}, "sunlight_absorbed_by_an_opaque_piece_percent": 62, "daylight_through_a_10_nm_film_percent": 52, "width_of_hyperbolic_range_eV": 0.0, "absorption_of_a_small_sphere_in_water_um2_per_um3": {"400 to 700 nm": 14, "700 to 1350 nm": 12}, "mean_interband_ε2_from_800_to_2500_nm": 15}, "structure": {"cell": {"a": 9.208, "b": 12.888, "c": 4.322}, "sites": [["La", "4g", 0.2902, 0, 0], ["La", "4j", 0, 0.2556, 0.5], ["Ni", "2c", 0.5, 0, 0.5], ["Te", "2d", 0, 0, 0.5], ["Te", "4e", 0.25, 0.25, 0]], "relaxed_in": "r²SCAN+rVV10", "starting_structure": "a guess, made by putting other elements into a known structure and scaling its cell"}, "ground_state": {"method": "r²SCAN+rVV10", "program": "dft", "energy_above_hull_meV_per_atom": 66, "magnetic_order": "none"}, "notes_on_the_results": {"notes": ["The free electrons' plasma energy is 2.31 eV (2.7 along a, 1.5 along b and 2.6 along c). The plasmon is given for light polarised along a, where the crystal conducts best. That polarisation's ε₁ first rises through zero at 1.35 eV, but with an ε₂ of 5.7 that is too damped to count as a plasmon. The lowest zero that is sharp, or has little loss, is the plasmon at 12.57 eV.", "Up to 8 eV, the mean ε₂ of the transitions between bands has a local peak of 9.8 at 4.5 eV. For light polarised along a, the ε₂ of the transitions between bands is already over 1 at 0.3 eV, the lowest energy that is looked at, so no onset is given. A clear window, in which it stays under 1 just above the plasmon, is looked for only where the plasmon lies under 5 eV.", "At 633 nm, by axis, ε is 4.9 + 6.2i along a, 1.6 + 9.7i along b and 5.0 + 7.0i along c. Depending on the polarisation, it reflects 28% along a, 39% along b and 30% along c, a contrast of 11 points.", "Between 0.5 and 5 eV, a small sphere of it in water absorbs with its most prominent peak at 1.35 eV, where its cross-section for each volume is 18 μm² per μm³ and ε is −2.3 + 4.6i for the polarisation that absorbs most. By 5 eV that cross-section has risen further, to 49. The sphere's plasmon needs ε₁ near −3.5 and a small ε₂.", "From 0.3 eV, the lowest energy that is looked at, to 1.44 eV, ε₁ is negative for one polarisation and positive for another, and that is the widest of several such stretches. But to count as hyperbolic it has to be larger in size than ε₂ in both, and no such range is 0.05 eV wide. Within that stretch it comes nearest at 1.24 eV, where ε is −1.7 + 6.6i along a, 7.0 + 13i along b and −5.2 + 5.8i along c."]}, "run_times": {"this_property": ["r²SCAN+rVV10 single point with independent-particle optics (8 atoms, 240 k-points, 120-point k-mesh for the optics, 178 bands, k·p interpolation between the k-points): 1.8 min on 4 vCPUs (AMD EPYC)."]}}